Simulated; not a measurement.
{"formula": "AgSnO(AsO4)", "space_group": "C2/c", "property": "doping limits", "method": {"name": "r²SCAN supercells of the charged native defects, at one k-point, corrected for their size, and set against HSE06's band edges", "program": "VASP 6.6.1, with our DFT code for the band edges and the permittivity, and pydefect 0.10.1 for the correction", "known_error": "Where two crystals' limits differed by 0.75 eV or more, the one with the lower value had reached the higher measured carrier density in 26 of 26 p-type pairs, mostly against three oxides, and 36 of 47 n-type ones, and in wide gaps the limits can be too hopeful by 0.7 eV or more."}, "notes": ["The limits are from vacancies of Ag, Sn, As and O; the vacancy of a whole AsO₄ ion; interstitial Ag, Sn, As and O; the antisites O on Ag, O on As, O on Sn, Ag on O, As on O, As on Ag, As on Sn, Sn on O, Sn on Ag, Ag on Sn and Sn on As. Net charges are in brackets, with any spin. With its electrons paired, each is taken at its usual charges, or, if it has none, at growing charges of both signs, up to one that is too great for it, and beyond 4 only as far as its ions' full charges lead. Unpaired electrons are tried where one of those states has a level for them. A listed state needn't be the defect's stable one anywhere in the gap, and at a high charge may include carriers that the host traps beside it. No molecular ion was calculated as an interstitial. The supercell has 80 atoms, and its images lie 10.4 Å apart. There, at one mean-value k-point, away from Γ, VASP relaxed 179 defect structures with PBEsol, and then, with r²SCAN, each defect's best at each charge that it held. A relaxation stops, often at its first step in the second functional, once it is predicted to gain under 4 meV more in the first or 8 meV in the second, and that gain is counted. One that runs out of steps may have up to 50 meV left. The size correction (after Kumagai and Oba) uses a static permittivity of 9.2 to 11.6 by axis.", "A limit is the Fermi level at which the first of these native defects costs nothing, and says nothing of whether a dopant dissolves or is shallow.", "The remaining notes are on the crystal's structure and ground state.", "r²SCAN puts Cu's and Ag's filled d levels too high, so such a compound's gap is typically 0.8 to 1.5 eV too narrow, and can close."], "caution": "Some of these results are doubtful; see the notes after them.", "structure": {"cell": {"a": 6.998, "b": 9.05, "c": 7.32, "beta": 114.95}, "sites": [["Ag", "4e", 0, 0.3321, 0.25], ["Sn", "4a", 0, 0, 0], ["As", "4e", 0, 0.6819, 0.25], ["O", "4e", 0, 0.0788, 0.25], ["O", "8f", 0.1032, 0.2114, 0.6235], ["O", "8f", 0.1838, 0.4315, 0.9159]], "relaxed_in": "r²SCAN", "starting_structure": "a calculated one from the Alexandria database"}, "values": {"host_band_gap_eV": 2.3, "p_type_limit_above_valence_band_eV": 0.4, "n_type_limit_below_conduction_band_eV": 0.3, "growth_for_these_limits": "the one that needs the least gas", "are_only_lower_bounds": true}, "ground_state": {"method": "r²SCAN", "program": "our DFT code", "energy_above_hull_meV_per_atom": 2, "magnetic_order": "none"}, "notes_on_the_results": {"notes": ["Aligned by the mean electrostatic potential, HSE06's valence-band top lies 0.92 eV below r²SCAN's, and its conduction-band bottom 0.35 eV above r²SCAN's, whose gap is 1.02 eV with the supercell's settings. These values leave out spin–orbit coupling, which narrows the ground state's gap by 0.05 eV. The chemical potentials are bounded by the crystal's competing phases, calculated in our DFT code with r²SCAN at 0 K, and by O₂ at 1000 K and 1 bar, with free energies from CODATA and the NIST-JANAF tables. Any lower form of its own formula is ignored. These energies put the crystal 2 meV per atom above its competing phases of other formulas, which is within the functional's error, so it is taken as level with them, which narrows the chemical potentials' range or fixes them.", "p-type limit: 0.40 eV, counted from the valence-band top into the gap. With the Fermi level there, As on Sn (+) costs nothing. This is with chemical potentials, counted from the elements at 0 K, of 0.00 eV for Ag, −3.51 eV for Sn, −1.85 eV for As and −1.05 eV for O, in equilibrium with elemental Ag, solid SnO₂ from the Materials Project, solid SnAs₂O₇ (structure by analogy) and solid Ag₃AsO₄ (structure by analogy). By these energies the crystal can't form from O₂ at 1000 K and 1 bar (−1.10 eV for O), so the growth that needs the least of that gas is taken, whether or not it is the best. For p-type doping it is usually the worst. The limit depends on how stable solid SnAs₂O₇ and solid Ag₃AsO₄ really are, for which only a predicted structure was used.", "In that growth, with the Fermi level at the valence-band top, the formation energies, in the order in which the donors would pin it, are −0.40 eV for As on Sn (+), −0.34 eV for As on Ag (2+), 0.41 eV for the O vacancy (2+), 1.22 eV for the AsO₄ vacancy (3+), 1.25 eV for interstitial As (3+), 0.50 eV for interstitial Ag (+), 0.75 eV for Sn on Ag (+), 1.57 eV for interstitial Sn (2+), 0.82 eV for Ag on O (+), 2.48 eV for As on O (3+), 2.06 eV for interstitial As (2+, spin 1/2), 4.49 eV for Sn on O (4+), 2.33 eV for Sn on O (2+), 1.41 eV for the O vacancy (+, spin 1/2), 5.09 eV for Sn on O (3+, spin 1/2), 3.67 eV for As on O (2+, spin 1/2), 3.88 eV for As on O (+) and 7.86 eV for O on As (+). Where a defect costs more at a greater charge, by these energies it never takes that charge with the Fermi level in the gap. As on Sn (+) has 6 O at 1.76 to 1.95 Å, where Sn had 6 O at 1.96 to 2.12 Å.", "n-type limit: 0.30 eV, counted from the conduction-band bottom into the gap. With the Fermi level there, the Ag vacancy (−) costs nothing. By HSE06's edges that is too near the edge to tell whether n-type doping is hindered. This is in the same growth. The limit depends on how stable solid SnAs₂O₇ and solid Ag₃AsO₄ really are, for which only a predicted structure was used.", "In that growth, with the Fermi level at the conduction-band bottom, the formation energies, in the order in which the acceptors would pin it, are −0.30 eV for the Ag vacancy (−), 1.09 eV for Ag on Sn (2−, spin 1/2), 1.28 eV for interstitial O (2−), 2.13 eV for Ag on Sn (3−), 3.87 eV for the Sn vacancy (4−), 3.31 eV for the Sn vacancy (3−, spin 1/2), 1.12 eV for As on Sn (−), 4.69 eV for the As vacancy (4−, spin 1/2), 6.31 eV for the As vacancy (5−), 1.33 eV for Ag on Sn (−), 1.41 eV for Sn on As (−), 6.62 eV for O on Sn (4−), 5.06 eV for O on Sn (3−, spin 1/2), 6.37 eV for O on As (3−), 5.09 eV for O on Sn (2−, spin 1), 2.98 eV for interstitial O (−, spin 1/2), 6.21 eV for O on As (2−, spin 1/2), 3.68 eV for O on Ag (−), 4.14 eV for Ag on O (−), 4.38 eV for As on O (−), 5.65 eV for O on Sn (−, spin 3/2) and 7.38 eV for O on As (−, spin 1). Where a defect costs more at a greater charge, by these energies it never takes that charge with the Fermi level in the gap. Around the Ag vacancy (−), its 7 nearest O (at first 2.29 to 2.74 Å away) move about 0.05 Å outwards.", "Interstitial As (5+), interstitial As (4+), interstitial Sn (4+), interstitial Sn (3+), O on Ag (+), O on As (3+), O on As (2+), O on Sn (2+), O on Sn (+), Ag on O (3+), Ag on O (2+), As on O (5+), As on O (4+), As on Ag (4+), As on Ag (3+), Sn on O (6+), Sn on O (5+), Sn on Ag (3+) and Sn on Ag (2+) are left out, since each doesn't hold that charge here, and takes electrons from the valence band or from distant atoms. O on Ag (3−), O on Ag (2−), O on As (5−), O on As (4−), O on Sn (6−), O on Sn (5−), Ag on O (3−), Ag on O (2−), As on O (3−), As on O (2−), Sn on O (2−), Sn on O (−), Sn on As (3−) and Sn on As (2−) are left out, since each doesn't hold that charge here, and gives electrons to the conduction band or to distant atoms. Whether a defect holds a charge was tested only in PBEsol or r²SCAN, so a state that is left out might be held with the Fermi level between r²SCAN's band edge and HSE06's. Both limits lie beyond r²SCAN's own band edges, so such a state could pin the Fermi level sooner. A hole or an electron in a wide orbital that is made of a band's own states is taken to move with that band's edge from r²SCAN to HSE06. The formation energies above include that change, which is 0.92 eV for interstitial O (−, spin 1/2).", "A self-trapped hole in the perfect crystal, which isn't counted here, costs nothing with the Fermi level 0.68 eV above the valence-band top, so by this method it pins the Fermi level there first."]}, "run_times": {"this_property": ["Our DFT code, r²SCAN single point (16 atoms, 45 k-points): 6 s on 4 vCPUs (AMD EPYC).", "Our DFT code, HSE06 single point with band energies (16 atoms, 84 k-points, bands at 2 k-points): 1.9 min on 16 vCPUs (AMD EPYC).", "Our DFT code, r²SCAN single point with band energies (16 atoms, 100 k-points, bands at 4 k-points): 13 s on 4 vCPUs (AMD EPYC).", "Our DFT code, r²SCAN DFPT Γ-point phonons, permittivity and Born charges with their ground state (16 atoms, 120 k-points, further k-points of its own for the field's response): 1.8 min on 16 vCPUs (AMD EPYC).", "pydefect, finite-size charge corrections, 225 runs: 1 to 4 s each on 4 vCPUs, summing to 8.5 min.", "Its runs, timed or not, include those on the perfect crystal, and any on an element, but not those behind its hull of competing phases."]}}